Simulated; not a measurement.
{"formula": "Ba2GaO3F", "space_group": "P4/nmm", "property": "electric field gradients and quadrupole couplings", "method": {"name": "r²SCAN", "program": "dft", "known_error": "In our tests on 74 crystals, 83 quadrupole couplings of various elements lay typically 10% from the measured ones, and within 25% four times in five, though small ones can be far off."}, "notes": ["The gradients are for atoms at rest. Vzz is the tensor's principal value of largest size. A coupling is the size of eQVzz/h, for the isotope's tabulated quadrupole moment Q (Stone, IAEA, INDC(NDS)-0833, 2021). A site's number counts its element's sites in the structure's order.", "The remaining notes are on the crystal's structure and ground state.", "The gap in r²SCAN is typically 20 to 30% too narrow, by our tests."], "values": {"sites": {"Ba1": {"Vzz_1e21_V_per_m2": 0.45, "asymmetry": 0.0, "isotope": "137Ba", "quadrupole_coupling_size_MHz": 2.59, "highest_NQR_line_MHz": 1.29}, "Ba2": {"Vzz_1e21_V_per_m2": -9.77, "asymmetry": 0.0, "isotope": "137Ba", "quadrupole_coupling_size_MHz": 55.8, "highest_NQR_line_MHz": 27.9}, "Ga": {"Vzz_1e21_V_per_m2": 1.12, "asymmetry": 0.0, "Vzz_axis": "along c (towards a neighbouring O)", "isotope": "69Ga", "quadrupole_coupling_size_MHz": 4.62, "highest_NQR_line_MHz": 2.31}, "O1": {"Vzz_1e21_V_per_m2": 5.88, "asymmetry": 0.0, "isotope": "17O", "quadrupole_coupling_size_MHz": 3.64, "highest_NQR_line_MHz": 1.09}, "O2": {"Vzz_1e21_V_per_m2": 9.59, "asymmetry": 0.43, "isotope": "17O", "quadrupole_coupling_size_MHz": 5.94, "highest_NQR_line_MHz": 1.72}, "F": {"Vzz_1e21_V_per_m2": -0.41, "asymmetry": 0.0}}}, "structure": {"origin_choice": 2, "cell": {"a": 3.933, "c": 14.173}, "sites": [["Ba", "2c", 0.25, 0.25, 0.1031], ["Ba", "2c", 0.25, 0.25, 0.3775], ["Ga", "2c", 0.25, 0.25, 0.7762], ["O", "2c", 0.25, 0.25, 0.9095], ["O", "4f", 0.75, 0.25, 0.2497], ["F", "2c", 0.25, 0.25, 0.5725]], "relaxed_in": "r²SCAN", "starting_structure": "a calculated one from the Open Quantum Materials Database"}, "ground_state": {"method": "r²SCAN", "program": "dft", "energy_above_hull_meV_per_atom": 42, "magnetic_order": "none"}, "notes_on_the_results": {"notes": ["By Löwdin's projections, Ga's p orbital along the axis of Vzz holds 0.43 electrons, and the two across it 0.46 each on average. These counts move charge from anions to cations, so they compare only between sites with like neighbours, and to about 0.03 electron. In our tests an imbalance of under 0.2 electron followed the gradient poorly."]}, "run_times": {"this_property": ["r²SCAN single point with electric field gradients (14 atoms, 196 k-points): 11 s on 4 vCPUs (AMD EPYC).", "r²SCAN single point (14 atoms, 196 k-points): 14 s on 4 vCPUs (AMD EPYC).", "Together these used 1.7 vCPU-minutes."]}}